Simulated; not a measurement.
{"formula": "Sr3Mg2Au4Ga2", "space_group": "P-3m1", "property": "Bader charges", "method": {"name": "r²SCAN, with Bader's analysis of the density", "program": "our DFT code", "known_error": "In our tests on over 100 crystals, our DFT code's and VASP's mean charges of an element differed by 0.01 e in the median, and by about 0.3 e at most, in perchlorates, where our DFT code's match a calculation with all the electrons."}, "notes": ["Sites are numbered by element in the order of the structure's list, and are given only where an element's atoms differ by 0.05 e or more.", "A Bader charge is not an oxidation state: in a salt it's usually smaller, and in an alloy it also counts how the atoms share the space.", "Our own script averages the atoms' charges, and gives any maximum of the density on a bond between two like atoms of a non-metal or metalloid to those atoms.", "Electrons between the atoms, as in an electride, count as an atom's unless the density has a maximum there.", "The values leave out spin–orbit coupling."], "structure": {"cell": {"a": 4.524, "c": 15.881}, "sites": [["Sr", "1a", 0, 0, 0], ["Sr", "2c", 0, 0, 0.2671], ["Mg", "2d", "1/3", "2/3", 0.4396], ["Au", "2d", "1/3", "2/3", 0.1326], ["Au", "2d", "1/3", "2/3", 0.6115], ["Ga", "2d", "1/3", "2/3", 0.8653]], "relaxed_in": "r²SCAN", "starting_structure": "a calculated one from the Alexandria database"}, "values": {"mean_charges_e": {"Sr": 1.41, "Mg": 1.44, "Au": -1.73, "Ga": -0.1}, "charges_of_unlike_sites_e": {"Au1": -1.31, "Au2": -2.14}, "mean_basin_volumes_Å3": {"Sr": 19.7, "Mg": 8.7, "Au": 39.9, "Ga": 22.7}}, "ground_state": {"method": "r²SCAN", "program": "our DFT code", "energy_above_hull_meV_per_atom": 61, "magnetic_order": "none"}, "run_times": {"this_property": ["Our DFT code, r²SCAN single point with Bader charges (11 atoms, 450 k-points): 44 s on 4 vCPUs (AMD EPYC)."]}}